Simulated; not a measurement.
{"series": "The ions of Nb(NtBu)X3, in the gas", "what_changes": "the ligand X", "about": "These values are gathered from the members' own records, and the series may have further members that aren't given here. A pair of members is compared in the methods that have both. The methods disagree on it if two put it in opposite orders, each by more than any stated margin, and it's otherwise too close to tell if one is within that margin. Signs are counted likewise. A percentage is null where the mean size is within the margin. Agreement between methods doesn't show that they're right.", "quantities": [{"quantity": "the vertical ionisation energy, in eV", "methods_and_checks": ["Single points in PySCF, in a triple-zeta basis with diffuse functions (quadruple zeta for CCSD(T)), on ωB97X-D3(BJ) structures, with a shared spin–orbit shift and, unless the value is vertical, zero-point energy. A member may never have been made. The check that follows covers only the members that are marked as within it. On 24 measured vertical ionisation energies of transition metals' compounds (d⁰ and d¹⁰ halides and oxides, metallocenes and two carbonyls), ωB97M-V is off by a mean of 0.22 eV (2.3%), which passes the limit of 5% that was set beforehand, as do its trends."], "members": [{"member": "Nb(NtBu)H3 (X = H)", "ωB97M-V": 9.74, "PBE0-D3(BJ)": 9.56, "r²SCAN-D4": 9.44, "B2GP-PLYP-D3(BJ)": 10.09, "CCSD(T)": 10.03}, {"member": "Nb(NtBu)F3 (X = F)", "ωB97M-V": 10.02, "PBE0-D3(BJ)": 9.85, "r²SCAN-D4": 9.64, "B2GP-PLYP-D3(BJ)": 10.28}, {"member": "Nb(NtBu)Cl3 (X = Cl)", "ωB97M-V": 9.92, "PBE0-D3(BJ)": 9.65, "r²SCAN-D4": 9.43, "B2GP-PLYP-D3(BJ)": 10.12}, {"member": "Nb(NtBu)Br3 (X = Br)", "ωB97M-V": 9.72, "PBE0-D3(BJ)": 9.35, "r²SCAN-D4": 9.13, "B2GP-PLYP-D3(BJ)": 9.8}, {"member": "Nb(NtBu)(NEt2)3 (X = NEt2, diethylamido)", "ωB97M-V": 7.19, "PBE0-D3(BJ)": 6.73, "r²SCAN-D4": 6.49, "B2GP-PLYP-D3(BJ)": 7.03}, {"member": "Nb(NtBu)(OH)3 (X = OH, hydroxo)", "ωB97M-V": 9.24, "PBE0-D3(BJ)": 9.08, "r²SCAN-D4": 8.95, "B2GP-PLYP-D3(BJ)": 9.47}], "agreement": {"margin": 0.05, "all methods": {"on_each_member's_sign": {"agree": 6, "disagree": 0}, "on_each_pair's_order": {"agree": 13, "disagree": 0, "too_close_to_tell": 2}}, "PBE0-D3(BJ) against ωB97M-V": {"on_each_member's_sign": {"agree": 6, "disagree": 0}, "on_each_pair's_order": {"agree": 14, "disagree": 0, "too_close_to_tell": 1}, "mean_difference": -0.268, "mean_absolute_difference_as_percent_of_the_mean_size": 2.9, "mean_absolute_difference_in_changes_between_members_as_percent_of_their_mean_size": 13.5}, "r²SCAN-D4 against ωB97M-V": {"on_each_member's_sign": {"agree": 6, "disagree": 0}, "on_each_pair's_order": {"agree": 13, "disagree": 0, "too_close_to_tell": 2}, "mean_difference": -0.458, "mean_absolute_difference_as_percent_of_the_mean_size": 4.9, "mean_absolute_difference_in_changes_between_members_as_percent_of_their_mean_size": 18.7}, "B2GP-PLYP-D3(BJ) against ωB97M-V": {"on_each_member's_sign": {"agree": 6, "disagree": 0}, "on_each_pair's_order": {"agree": 13, "disagree": 0, "too_close_to_tell": 2}, "mean_difference": 0.16, "mean_absolute_difference_as_percent_of_the_mean_size": 2.3, "mean_absolute_difference_in_changes_between_members_as_percent_of_their_mean_size": 19.2}}}, {"quantity": "the adiabatic ionisation energy, in eV", "methods_and_checks": ["Single points in PySCF, in a triple-zeta basis with diffuse functions (quadruple zeta for CCSD(T)), on ωB97X-D3(BJ) structures, with a shared spin–orbit shift and, unless the value is vertical, zero-point energy. A member may never have been made. Each ion has the lowest form that any start reached. Other isomers weren't searched for, and may lie lower. The check that follows covers only the members that are marked as within it. On 23 measured adiabatic ionisation energies of transition metals' compounds (small oxides, carbonyls, Cp compounds and three monofluorides), ωB97M-V is off by a mean of 0.22 eV (2.9%), which passes the limit of 5% that was set beforehand, as do its trends."], "members": [{"member": "Nb(NtBu)H3 (X = H)", "note": "Nb(NtBu)H3⁺ has 1 new Nb–C contact at a bonding distance (2.50 Å) and 1 new N–H contact at a bonding distance (1.02 Å). So this value isn't comparable with an intact ion's.", "ωB97M-V": 7.46, "PBE0-D3(BJ)": 7.41, "r²SCAN-D4": 7.56, "B2GP-PLYP-D3(BJ)": 7.79, "CCSD(T)": 7.78}, {"member": "Nb(NtBu)F3 (X = F)", "ωB97M-V": 9.39, "PBE0-D3(BJ)": 9.21, "r²SCAN-D4": 9.04, "B2GP-PLYP-D3(BJ)": 9.6}, {"member": "Nb(NtBu)Cl3 (X = Cl)", "ωB97M-V": 9.38, "PBE0-D3(BJ)": 9.14, "r²SCAN-D4": 8.96, "B2GP-PLYP-D3(BJ)": 9.53}, {"member": "Nb(NtBu)Br3 (X = Br)", "ωB97M-V": 9.26, "PBE0-D3(BJ)": 8.97, "r²SCAN-D4": 8.79, "B2GP-PLYP-D3(BJ)": 9.34}, {"member": "Nb(NtBu)(NEt2)3 (X = NEt2, diethylamido)", "ωB97M-V": 6.72, "PBE0-D3(BJ)": 6.52, "r²SCAN-D4": 6.39, "B2GP-PLYP-D3(BJ)": 6.64}, {"member": "Nb(NtBu)(OH)3 (X = OH, hydroxo)", "ωB97M-V": 8.3, "PBE0-D3(BJ)": 8.16, "r²SCAN-D4": 8.05, "B2GP-PLYP-D3(BJ)": 8.5}], "agreement": {"margin": 0.05, "all methods": {"on_each_member's_sign": {"agree": 6, "disagree": 0}, "on_each_pair's_order": {"agree": 14, "disagree": 0, "too_close_to_tell": 1}}, "PBE0-D3(BJ) against ωB97M-V": {"on_each_member's_sign": {"agree": 6, "disagree": 0}, "on_each_pair's_order": {"agree": 14, "disagree": 0, "too_close_to_tell": 1}, "mean_difference": -0.183, "mean_absolute_difference_as_percent_of_the_mean_size": 2.2, "mean_absolute_difference_in_changes_between_members_as_percent_of_their_mean_size": 7.6}, "r²SCAN-D4 against ωB97M-V": {"on_each_member's_sign": {"agree": 6, "disagree": 0}, "on_each_pair's_order": {"agree": 14, "disagree": 0, "too_close_to_tell": 1}, "mean_difference": -0.287, "mean_absolute_difference_as_percent_of_the_mean_size": 3.8, "mean_absolute_difference_in_changes_between_members_as_percent_of_their_mean_size": 16.8}, "B2GP-PLYP-D3(BJ) against ωB97M-V": {"on_each_member's_sign": {"agree": 6, "disagree": 0}, "on_each_pair's_order": {"agree": 14, "disagree": 0, "too_close_to_tell": 1}, "mean_difference": 0.148, "mean_absolute_difference_as_percent_of_the_mean_size": 2.1, "mean_absolute_difference_in_changes_between_members_as_percent_of_their_mean_size": 12.4}}}, {"quantity": "the adiabatic electron affinity, in eV", "methods_and_checks": ["Single points in PySCF, in a triple-zeta basis with diffuse functions (quadruple zeta for CCSD(T)), on ωB97X-D3(BJ) structures, with a shared spin–orbit shift and, unless the value is vertical, zero-point energy. A member may never have been made. Each ion has the lowest form that any start reached. Other isomers weren't searched for, and may lie lower. The check that follows covers only the members that are marked as within it. On 36 measured adiabatic electron affinities of transition metals' compounds (mostly oxides and carbonyls, with only two halides), ωB97M-V is off by a mean of 0.20 eV (9.8%), which passes the limit of 12% that was set beforehand, as do its trends."], "members": [{"member": "Nb(NtBu)H3 (X = H)", "ωB97M-V": 1.11, "PBE0-D3(BJ)": 0.99, "r²SCAN-D4": 0.97, "B2GP-PLYP-D3(BJ)": 0.84, "CCSD(T)": 1.01}, {"member": "Nb(NtBu)F3 (X = F)", "ωB97M-V": 0.88, "PBE0-D3(BJ)": 0.78, "r²SCAN-D4": 0.76, "B2GP-PLYP-D3(BJ)": 0.67}, {"member": "Nb(NtBu)Cl3 (X = Cl)", "ωB97M-V": 1.78, "PBE0-D3(BJ)": 1.6, "r²SCAN-D4": 1.5, "B2GP-PLYP-D3(BJ)": 1.45}, {"member": "Nb(NtBu)Br3 (X = Br)", "ωB97M-V": 2.01, "PBE0-D3(BJ)": 1.81, "r²SCAN-D4": 1.7, "B2GP-PLYP-D3(BJ)": 1.62}, {"member": "Nb(NtBu)(NEt2)3 (X = NEt2, diethylamido)", "ωB97M-V": 0.08, "PBE0-D3(BJ)": -0.05, "r²SCAN-D4": -0.05, "B2GP-PLYP-D3(BJ)": -0.28}, {"member": "Nb(NtBu)(OH)3 (X = OH, hydroxo)", "ωB97M-V": 0.04, "PBE0-D3(BJ)": -0.05, "r²SCAN-D4": -0.04, "B2GP-PLYP-D3(BJ)": -0.17}], "agreement": {"margin": 0.05, "all methods": {"on_each_member's_sign": {"agree": 4, "disagree": 1, "too_close_to_tell": 1}, "on_each_pair's_order": {"agree": 14, "disagree": 0, "too_close_to_tell": 1}}, "PBE0-D3(BJ) against ωB97M-V": {"on_each_member's_sign": {"agree": 4, "disagree": 0, "too_close_to_tell": 2}, "on_each_pair's_order": {"agree": 14, "disagree": 0, "too_close_to_tell": 1}, "mean_difference": -0.137, "mean_absolute_difference_as_percent_of_the_mean_size": 13.9, "mean_absolute_difference_in_changes_between_members_as_percent_of_their_mean_size": 5.3}, "r²SCAN-D4 against ωB97M-V": {"on_each_member's_sign": {"agree": 4, "disagree": 0, "too_close_to_tell": 2}, "on_each_pair's_order": {"agree": 14, "disagree": 0, "too_close_to_tell": 1}, "mean_difference": -0.177, "mean_absolute_difference_as_percent_of_the_mean_size": 18.0, "mean_absolute_difference_in_changes_between_members_as_percent_of_their_mean_size": 10.8}, "B2GP-PLYP-D3(BJ) against ωB97M-V": {"on_each_member's_sign": {"agree": 4, "disagree": 1, "too_close_to_tell": 1}, "on_each_pair's_order": {"agree": 14, "disagree": 0, "too_close_to_tell": 1}, "mean_difference": -0.295, "mean_absolute_difference_as_percent_of_the_mean_size": 30.0, "mean_absolute_difference_in_changes_between_members_as_percent_of_their_mean_size": 9.3}}}, {"quantity": "the peak of the total cross section for ionisation by electrons, in Å²", "methods_and_checks": ["The binary-encounter-Bethe (BEB) model, on PySCF's Hartree–Fock orbitals with its threshold moved to DFT's ionisation energy, or on G₀W₀'s levels from ωB97X-D3(BJ). Both have core potentials beyond Ne. On 1 measured peak cross section of a transition metal's compound, BEB on Hartree–Fock's levels is off by 0.30 Å² (2.0%), but that is too few to judge."], "members": [{"member": "Nb(NtBu)H3 (X = H)", "BEB on Hartree–Fock's levels": 18.4, "BEB on G₀W₀'s levels": 20.4}, {"member": "Nb(NtBu)F3 (X = F)", "BEB on Hartree–Fock's levels": 18.0, "BEB on G₀W₀'s levels": 20.6}, {"member": "Nb(NtBu)Cl3 (X = Cl)", "BEB on Hartree–Fock's levels": 24.6, "BEB on G₀W₀'s levels": 28.0}, {"member": "Nb(NtBu)Br3 (X = Br)", "BEB on Hartree–Fock's levels": 27.1, "BEB on G₀W₀'s levels": 30.8}, {"member": "Nb(NtBu)(NEt2)3 (X = NEt2, diethylamido)", "BEB on Hartree–Fock's levels": 55.4}, {"member": "Nb(NtBu)(OH)3 (X = OH, hydroxo)", "BEB on Hartree–Fock's levels": 21.4, "BEB on G₀W₀'s levels": 24.8}], "agreement": {"BEB on G₀W₀'s levels against BEB on Hartree–Fock's levels": {"on_each_member's_sign": {"agree": 5, "disagree": 0}, "on_each_pair's_order": {"agree": 9, "disagree": 1}, "mean_difference": 3.02, "mean_absolute_difference_as_percent_of_the_mean_size": 13.8, "mean_absolute_difference_in_changes_between_members_as_percent_of_their_mean_size": 17.2}}}, {"quantity": "the mean static electronic polarisability, in Å³", "methods_and_checks": ["ωB97M-V without its VV10 term, in PySCF, with all electrons in x2c-TZVPPall and diffuse functions. The polarisability is the electronic part alone, from the dipole in small static fields. The check that follows covers only the members that are marked as within it. On 16 measured polarisabilities (of hydrides, halides, three metallocenes and OsO4), ωB97M-V is off by a mean of 0.31 Å³ (3.6%), which passes the limit of 6% that was set beforehand, as do its trends."], "members": [{"member": "Nb(NtBu)H3 (X = H)", "ωB97M-V": 16.1}, {"member": "Nb(NtBu)F3 (X = F)", "ωB97M-V": 14.4}, {"member": "Nb(NtBu)Cl3 (X = Cl)", "ωB97M-V": 21.3}, {"member": "Nb(NtBu)Br3 (X = Br)", "ωB97M-V": 24.8}, {"member": "Nb(NtBu)(NEt2)3 (X = NEt2, diethylamido)", "ωB97M-V": 41.8}, {"member": "Nb(NtBu)(OH)3 (X = OH, hydroxo)", "ωB97M-V": 16.8}]}]}